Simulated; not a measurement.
{"material": "amorphous Ge₃₆In₅Se₅₉", "nominal_atomic_percent": {"Ge": 36.0, "In": 5.0, "Se": 59.0}, "how_its_cells_were_made": "A learned potential (a NEP) cooled 6 melts of about 100 atoms (starting temperature 1200 K) at 0.7 K/ps, under 0.3 GPa, and another, PET-MAD, annealed them. VASP, in r²SCAN+rVV10 without spin, then relaxed each glass's atoms and volume at 0 K. The melts were cooled under a load, which was chosen to bring six trial glasses near their measured densities. So fast a quench leaves more disorder than a real glass has, and the composition may really crystallise or unmix.", "cell": "Number 2 of 6. One cell's values scatter about the glass's.", "atoms_in_the_cell": {"Ge": 36, "In": 6, "Se": 59}, "structure": {"method": "A learned potential's quench, last relaxed in r²SCAN+rVV10 by our DFT code.", "cubic_cell_side_angstrom": 14.14, "positions_angstrom": {"Ge": [[4.56, 4.28, 13.61], [5.02, 3.57, 8.16], [0.05, 4.42, 6.7], [11.62, 11.49, 7.3], [3.89, 13.65, 12.64], [2.32, 9.33, 8.2], [0.34, 1.43, 9.17], [4.91, 5.35, 1.82], [3.17, 9.69, 1.85], [2.45, 11.36, 5.16], [6.16, 7.98, 13.54], [5.59, 0.3, 0.14], [13.37, 7.43, 7.48], [9.89, 8.39, 13.95], [13.29, 8.1, 12.85], [11.9, 4.1, 8.32], [14.06, 11.51, 4.69], [10.32, 10.37, 3.0], [7.83, 7.32, 3.72], [13.62, 2.96, 2.84], [12.09, 13.99, 1.58], [3.61, 7.53, 4.32], [2.24, 6.32, 11.92], [2.12, 5.49, 7.77], [6.73, 0.5, 7.19], [7.4, 11.45, 9.35], [8.52, 11.56, 6.16], [7.13, 4.29, 5.54], [7.95, 2.57, 10.04], [11.91, 13.66, 11.38], [4.62, 10.27, 10.94], [11.26, 10.61, 11.53], [11.58, 2.02, 11.73], [10.06, 6.32, 6.07], [0.68, 0.58, 12.54], [7.7, 1.58, 13.8]], "In": [[1.4, 6.17, 1.52], [12.81, 1.14, 5.64], [11.52, 4.98, 0.02], [2.01, 13.98, 1.94], [5.37, 0.01, 3.56], [8.57, 12.29, 0.57]], "Se": [[11.06, 7.37, 8.0], [1.5, 8.33, 3.21], [11.6, 1.73, 3.39], [3.22, 4.29, 9.53], [6.14, 9.35, 9.43], [0.42, 6.41, 9.26], [11.94, 12.15, 13.28], [10.33, 7.0, 3.84], [4.75, 6.38, 12.19], [12.12, 1.57, 8.12], [4.36, 12.6, 10.52], [6.33, 12.28, 6.97], [2.91, 13.69, 4.51], [1.41, 8.13, 13.65], [13.86, 13.09, 6.48], [6.43, 2.51, 11.83], [4.17, 1.56, 1.73], [2.07, 4.5, 13.69], [11.06, 2.4, 13.99], [4.66, 4.32, 5.97], [3.02, 4.95, 3.25], [4.78, 1.2, 8.31], [4.25, 10.21, 4.15], [5.03, 7.85, 1.71], [9.5, 9.05, 11.7], [13.76, 2.83, 11.16], [10.12, 3.55, 10.55], [10.49, 3.99, 6.28], [7.18, 1.19, 4.96], [10.55, 12.3, 9.98], [5.12, 10.19, 13.22], [7.7, 6.81, 6.25], [2.98, 11.5, 7.5], [9.13, 10.11, 7.9], [13.93, 12.34, 2.46], [10.03, 12.95, 2.63], [12.09, 8.95, 0.59], [13.07, 5.22, 2.26], [7.14, 4.43, 8.78], [12.2, 10.07, 4.99], [8.08, 10.42, 4.2], [14.09, 13.37, 10.38], [6.01, 12.49, 1.61], [13.23, 9.47, 10.89], [0.07, 9.64, 7.52], [2.51, 9.21, 10.56], [8.35, 9.68, 1.04], [9.24, 6.19, 0.3], [0.5, 1.85, 1.09], [8.66, 0.86, 8.51], [10.17, 13.22, 6.19], [13.75, 6.41, 5.4], [8.35, 13.65, 12.59], [6.96, 4.79, 3.01], [0.73, 2.76, 4.9], [3.44, 7.5, 7.08], [2.82, 1.44, 11.76], [12.73, 5.95, 12.12], [2.13, 12.54, 13.83]]}}, "density": {"method": "The volume that VASP's r²SCAN+rVV10 gave after the learned potential's quench.", "known_error": "It was about 4% under the measured density in 32 chalcogenide glasses and films.", "g_per_cm3": 4.68}, "thermal_conductivity": {"method": "Calculated by the harmonic theory of Allen and Feldman, in r²SCAN+rVV10 without spin, by our plane-wave PAW DFT code. That relaxed the cell's atoms again at its volume, to 0.003 eV/Å, and found its force constants by perturbation theory, at 300 eV and Γ. They were interpolated to 4×4×4 wavevectors, with the long-ranged forces of the Born charges. A mode's diffusivity sums its couplings to the others by the heat flux, and we gave that sum's delta function a Gaussian's standard deviation of 0.41 meV, which is four spacings of the lower half of the modes. The modes have Bose–Einstein statistics, and the structure is frozen at every temperature. Anharmonicity, the long free paths of sound waves, any electrons' heat and a film's interfaces are left out.", "known_error": "It usually reads low, and it failed its check on changes. For about 35 chalcogenide glasses and films at room temperature, it gave a median of about 0.75 of the measured value, and 0.6 to 1.15 for eight in ten. Most bulk selenides read about 0.7, as did Ge₂Sb₂Te₅, the best-measured film, while one laboratory's films and two Te-rich glasses mostly read high. It followed the changes among bulk Ge–Ga–Se glasses, but among like tellurides it did worse than assuming none. Other temperatures are unchecked, and many such glasses soften or crystallise below 600 K.", "at_300_k_w_per_m_k": 0.178, "along_x_y_and_z_at_300_k_w_per_m_k": [0.184, 0.168, 0.18], "by_temperature_w_per_m_k": {"100 K": 0.157, "150 K": 0.168, "200 K": 0.174, "250 K": 0.176, "300 K": 0.178, "400 K": 0.179, "500 K": 0.18, "600 K": 0.18}}, "dielectric_response": {"method": "Perturbation theory in r²SCAN+rVV10 by our DFT code, on one shifted k-point, with the ions' part from the harmonic modes at Γ. One soft mode can dominate that part in a cell.", "known_error": "These weren't checked against measurements, and defect levels in a quenched cell's gap can inflate them. In 99 chalcogenide cells the electronic constant was a median 6% above that of a method in VASP, and the static one 9%.", "electronic_dielectric_constant": 8.7, "static_dielectric_constant": 16.1, "mean_born_charges_e": {"Ge": 2.36, "In": 2.94, "Se": -1.74}}, "run_times": ["r²SCAN+rVV10 relaxation, perturbation theory with a field and Allen–Feldman sums in our DFT code (101 atoms): 997 s on 16 vCPUs (AMD EPYC)."]}